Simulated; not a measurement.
{"material": "amorphous Ta₀.₆B₀.₄O₂.₁ on 4H-SiC", "family": "amorphous insulators on GaN and silicon carbide", "design": {"channel": "4H-SiC", "host": "Ta", "guest": "B", "share": 0.4, "nitrogen": 0}, "what": "one periodic stack of amorphous Ta₀.₆B₀.₄O₂.₁ and 4H-SiC(0001), with two interfaces", "formula": "Ta19B13C120H24O79Si120", "method": "Quenched from the melt with the learned potential PET-MAD, and partly relaxed in r²SCAN with the channel's inner planes held. The barriers use this stack's line-up, HSE06 edges for the channel, and dielectric-dependent PBE0 edges for the vibrating glass. The channel is two mirrored halves, whose backs are capped with hydrogen and face each other across a gap.", "check_against_measurements": {"summary": "Barriers for holes were compared with 18 photoemission values from three groups, mostly of simple oxides on GaN. A change of insulator within one group's values was 0.63 eV off, against 1.03 eV for predicting no change, but among the metal oxides alone it was hardly better than predicting no change. Barriers for electrons failed the same check (1.6 eV off, no better than no change), and oxynitrides, the interface's own dipole and the other properties are unchecked.", "properties": {"barrier for holes": {"bar": "missed, with an error in a change of 0.63 eV, where 0.5 was allowed and predicting no change gives 1.03", "least_change_taken_as_resolved": "0.65 eV"}}, "failed": {"barrier for electrons": "an error in a change of 1.63 eV, against a bar of 0.50 and 1.60 for predicting no change"}}, "known_limit": "Against 12 measured cases on GaN and SiC, ten of this method's conduction edges were within about 0.8 eV, as often high as low. MgO's was about 3 eV too low, and that of an oxide of Al and Ti 1.5 eV too high. So a change in the barrier for electrons between insulators was no better than predicting none.", "caveats": ["By our own rule, a cell is partly crystallised if its cations' strongest Bragg peak is over half a perfect crystal's. Glassy ones have 0.15 to 0.4 of it, and some lie between.", "The hybrid's gaps of these glasses can miss those of real films by about 2 eV either way. Silica's is 9.9 eV against a measured 8.9 (Afanas'ev and Stesmans, 2000), and MgO's barriers on GaN are 2.3 eV for holes and 0.1 for electrons, against a measured 1.2 and 2.8 (Supardan and colleagues, 2019)."], "quench_ps": 13.8, "partly_crystallised": false, "strongest_bragg_peak_of_the_cations": 0.221, "barriers_ev": {"electrons": 0.686, "holes": 2.622}, "r2scan_gap_at_one_k_point_ev": 2.481, "largest_force_left_ev_angstrom": 0.374, "structure_from_learned_potential": {"lattice_angstrom": [[9.228, 5.328, 0.0], [-9.228, 5.328, 0.0], [0.0, 0.0, 44.952]], "sites_fractional": [["Si", 0.999, 0.496, 0.6093], ["Si", 0.1663, 0.8373, 0.6094], ["Si", 0.9996, 0.0021, 0.6081], ["Si", 0.1617, 0.3359, 0.6085], ["Si", 0.3334, 0.668, 0.609], ["Si", 0.335, 0.1712, 0.6092], ["Si", 0.4975, 0.504, 0.61], ["Si", 0.6641, 0.8358, 0.6104], ["Si", 0.4991, 0.0011, 0.6094], ["Si", 0.661, 0.3319, 0.6086], ["Si", 0.8321, 0.667, 0.611], ["Si", 0.8268, 0.1625, 0.6103], ["C", 0.165, 0.6676, 0.5966], ["C", 0.3334, 0.0031, 0.5956], ["C", 0.1675, 0.1703, 0.5957], ["C", 0.3308, 0.5007, 0.5952], ["C", 0.4988, 0.8346, 0.5952], ["C", 0.4979, 0.3376, 0.5953], ["C", 0.6668, 0.6692, 0.5967], ["C", 0.8311, 0.9996, 0.5959], ["C", 0.6647, 0.1671, 0.5953], ["C", 0.8326, 0.5003, 0.5971], ["C", 0.9976, 0.8326, 0.5957], ["C", 0.9935, 0.3291, 0.5949], ["Si", 0.1665, 0.6669, 0.5539], ["Si", 0.3336, 0.0006, 0.5536], ["Si", 0.1672, 0.1676, 0.5535], ["Si", 0.3331, 0.5001, 0.5535], ["Si", 0.4999, 0.8336, 0.5536], ["Si", 0.4992, 0.334, 0.5535], ["Si", 0.6669, 0.6674, 0.5541], ["Si", 0.8326, 0.9998, 0.5537], ["Si", 0.6665, 0.1667, 0.5535], ["Si", 0.8333, 0.5002, 0.5541], ["Si", 0.999, 0.8326, 0.5537], ["Si", 0.9982, 0.3321, 0.5533], ["C", 0.1667, 0.5, 0.5397], ["C", 0.3333, 0.8333, 0.5397], ["C", 0.1667, 1.0, 0.5397], ["C", 0.3333, 0.3333, 0.5397], ["C", 0.5, 0.6667, 0.5397], ["C", 0.5, 0.1667, 0.5397], ["C", 0.6667, 0.5, 0.5397], ["C", 0.8333, 0.8333, 0.5397], ["C", 0.6667, 1.0, 0.5397], ["C", 0.8333, 0.3333, 0.5397], ["C", 0.0, 0.6667, 0.5397], ["C", 0.0, 0.1667, 0.5397], ["Si", 0.1667, 0.5, 0.4976], ["Si", 0.3333, 0.8333, 0.4976], ["Si", 0.1667, 1.0, 0.4976], ["Si", 0.3333, 0.3333, 0.4976], ["Si", 0.5, 0.6667, 0.4976], ["Si", 0.5, 0.1667, 0.4976], ["Si", 0.6667, 0.5, 0.4976], ["Si", 0.8333, 0.8333, 0.4976], ["Si", 0.6667, 1.0, 0.4976], ["Si", 0.8333, 0.3333, 0.4976], ["Si", 0.0, 0.6667, 0.4976], ["Si", 0.0, 0.1667, 0.4976], ["C", 0.1667, 0.6667, 0.4836], ["C", 0.3333, 0.0, 0.4836], ["C", 0.1667, 0.1667, 0.4836], ["C", 0.3333, 0.5, 0.4836], ["C", 0.5, 0.8333, 0.4836], ["C", 0.5, 0.3333, 0.4836], ["C", 0.6667, 0.6667, 0.4836], ["C", 0.8333, 0.0, 0.4836], ["C", 0.6667, 0.1667, 0.4836], ["C", 0.8333, 0.5, 0.4836], ["C", 0.0, 0.8333, 0.4836], ["C", 0.0, 0.3333, 0.4836], ["Si", 0.1667, 0.6667, 0.4416], ["Si", 0.3333, 0.0, 0.4416], ["Si", 0.1667, 0.1667, 0.4416], ["Si", 0.3333, 0.5, 0.4416], ["Si", 0.5, 0.8333, 0.4416], ["Si", 0.5, 0.3333, 0.4416], ["Si", 0.6667, 0.6667, 0.4416], ["Si", 0.8333, 0.0, 0.4416], ["Si", 0.6667, 0.1667, 0.4416], ["Si", 0.8333, 0.5, 0.4416], ["Si", 0.0, 0.8333, 0.4416], ["Si", 0.0, 0.3333, 0.4416], ["C", 1.0, 0.5, 0.4277], ["C", 0.1667, 0.8333, 0.4277], ["C", 0.0, 0.0, 0.4277], ["C", 0.1667, 0.3333, 0.4277], ["C", 0.3333, 0.6667, 0.4277], ["C", 0.3333, 0.1667, 0.4277], ["C", 0.5, 0.5, 0.4277], ["C", 0.6667, 0.8333, 0.4277], ["C", 0.5, 1.0, 0.4277], ["C", 0.6667, 0.3333, 0.4277], ["C", 0.8333, 0.6667, 0.4277], ["C", 0.8333, 0.1667, 0.4277], ["Si", 1.0, 0.5, 0.3856], ["Si", 0.1667, 0.8333, 0.3856], ["Si", 0.0, 0.0, 0.3856], ["Si", 0.1667, 0.3333, 0.3856], ["Si", 0.3333, 0.6667, 0.3856], ["Si", 0.3333, 0.1667, 0.3856], ["Si", 0.5, 0.5, 0.3856], ["Si", 0.6667, 0.8333, 0.3856], ["Si", 0.5, 1.0, 0.3856], ["Si", 0.6667, 0.3333, 0.3856], ["Si", 0.8333, 0.6667, 0.3856], ["Si", 0.8333, 0.1667, 0.3856], ["C", 0.1667, 0.6667, 0.3716], ["C", 0.3333, 0.0, 0.3716], ["C", 0.1667, 0.1667, 0.3716], ["C", 0.3333, 0.5, 0.3716], ["C", 0.5, 0.8333, 0.3716], ["C", 0.5, 0.3333, 0.3716], ["C", 0.6667, 0.6667, 0.3716], ["C", 0.8333, 0.0, 0.3716], ["C", 0.6667, 0.1667, 0.3716], ["C", 0.8333, 0.5, 0.3716], ["C", 0.0, 0.8333, 0.3716], ["C", 0.0, 0.3333, 0.3716], ["H", 0.1667, 0.6667, 0.3478], ["H", 0.3333, 0.0, 0.3478], ["H", 0.1667, 0.1667, 0.3478], ["H", 0.3333, 0.5, 0.3478], ["H", 0.5, 0.8333, 0.3478], ["H", 0.5, 0.3333, 0.3478], ["H", 0.6667, 0.6667, 0.3478], ["H", 0.8333, 0.0, 0.3478], ["H", 0.6667, 0.1667, 0.3478], ["H", 0.8333, 0.5, 0.3478], ["H", 0.0, 0.8333, 0.3478], ["H", 0.0, 0.3333, 0.3478], ["Si", 0.9975, 0.5022, 0.0004], ["Si", 0.169, 0.8346, 0.9981], ["Si", 0.9966, 0.9994, 0.0005], ["Si", 0.1627, 0.338, 0.9993], ["Si", 0.3336, 0.6702, 0.9999], ["Si", 0.3287, 0.1694, 0.999], ["Si", 0.4998, 0.5019, 0.9997], ["Si", 0.6634, 0.8328, 0.0007], ["Si", 0.4945, 0.001, 0.0005], ["Si", 0.6652, 0.3358, 0.0008], ["Si", 0.8328, 0.6706, 0.9991], ["Si", 0.8238, 0.1635, 0.997], ["C", 0.1658, 0.6679, 0.014], ["C", 0.3291, 0.0032, 0.0138], ["C", 0.163, 0.1697, 0.013], ["C", 0.3323, 0.5018, 0.0134], ["C", 0.499, 0.8354, 0.0143], ["C", 0.4966, 0.3339, 0.0137], ["C", 0.6653, 0.6672, 0.0142], ["C", 0.83, 0.0011, 0.0136], ["C", 0.663, 0.1672, 0.0138], ["C", 0.8323, 0.5037, 0.0138], ["C", 0.0016, 0.8343, 0.0134], ["C", 0.9933, 0.3317, 0.0129], ["Si", 0.1665, 0.6671, 0.0558], ["Si", 0.3322, 0.0006, 0.0557], ["Si", 0.1661, 0.1673, 0.0556], ["Si", 0.3332, 0.5004, 0.0557], ["Si", 0.4999, 0.8336, 0.0561], ["Si", 0.4992, 0.3331, 0.0558], ["Si", 0.6665, 0.6667, 0.056], ["Si", 0.8327, 0.0006, 0.0557], ["Si", 0.6664, 0.1666, 0.0557], ["Si", 0.8335, 0.5011, 0.0559], ["Si", 0.0007, 0.8333, 0.0555], ["Si", 0.9984, 0.3324, 0.0554], ["C", 0.1667, 0.5, 0.0699], ["C", 0.3333, 0.8333, 0.0699], ["C", 0.1667, 1.0, 0.0699], ["C", 0.3333, 0.3333, 0.0699], ["C", 0.5, 0.6667, 0.0699], ["C", 0.5, 0.1667, 0.0699], ["C", 0.6667, 0.5, 0.0699], ["C", 0.8333, 0.8333, 0.0699], ["C", 0.6667, 1.0, 0.0699], ["C", 0.8333, 0.3333, 0.0699], ["C", 0.0, 0.6667, 0.0699], ["C", 0.0, 0.1667, 0.0699], ["Si", 0.1667, 0.5, 0.112], ["Si", 0.3333, 0.8333, 0.112], ["Si", 0.1667, 1.0, 0.112], ["Si", 0.3333, 0.3333, 0.112], ["Si", 0.5, 0.6667, 0.112], ["Si", 0.5, 0.1667, 0.112], ["Si", 0.6667, 0.5, 0.112], ["Si", 0.8333, 0.8333, 0.112], ["Si", 0.6667, 1.0, 0.112], ["Si", 0.8333, 0.3333, 0.112], ["Si", 0.0, 0.6667, 0.112], ["Si", 0.0, 0.1667, 0.112], ["C", 0.1667, 0.6667, 0.1261], ["C", 0.3333, 0.0, 0.1261], ["C", 0.1667, 0.1667, 0.1261], ["C", 0.3333, 0.5, 0.1261], ["C", 0.5, 0.8333, 0.1261], ["C", 0.5, 0.3333, 0.1261], ["C", 0.6667, 0.6667, 0.1261], ["C", 0.8333, 0.0, 0.1261], ["C", 0.6667, 0.1667, 0.1261], ["C", 0.8333, 0.5, 0.1261], ["C", 0.0, 0.8333, 0.1261], ["C", 0.0, 0.3333, 0.1261], ["Si", 0.1667, 0.6667, 0.168], ["Si", 0.3333, 0.0, 0.168], ["Si", 0.1667, 0.1667, 0.168], ["Si", 0.3333, 0.5, 0.168], ["Si", 0.5, 0.8333, 0.168], ["Si", 0.5, 0.3333, 0.168], ["Si", 0.6667, 0.6667, 0.168], ["Si", 0.8333, 0.0, 0.168], ["Si", 0.6667, 0.1667, 0.168], ["Si", 0.8333, 0.5, 0.168], ["Si", 0.0, 0.8333, 0.168], ["Si", 0.0, 0.3333, 0.168], ["C", 1.0, 0.5, 0.1819], ["C", 0.1667, 0.8333, 0.1819], ["C", 0.0, 0.0, 0.1819], ["C", 0.1667, 0.3333, 0.1819], ["C", 0.3333, 0.6667, 0.1819], ["C", 0.3333, 0.1667, 0.1819], ["C", 0.5, 0.5, 0.1819], ["C", 0.6667, 0.8333, 0.1819], ["C", 0.5, 1.0, 0.1819], ["C", 0.6667, 0.3333, 0.1819], ["C", 0.8333, 0.6667, 0.1819], ["C", 0.8333, 0.1667, 0.1819], ["Si", 1.0, 0.5, 0.224], ["Si", 0.1667, 0.8333, 0.224], ["Si", 0.0, 0.0, 0.224], ["Si", 0.1667, 0.3333, 0.224], ["Si", 0.3333, 0.6667, 0.224], ["Si", 0.3333, 0.1667, 0.224], ["Si", 0.5, 0.5, 0.224], ["Si", 0.6667, 0.8333, 0.224], ["Si", 0.5, 1.0, 0.224], ["Si", 0.6667, 0.3333, 0.224], ["Si", 0.8333, 0.6667, 0.224], ["Si", 0.8333, 0.1667, 0.224], ["C", 0.1667, 0.6667, 0.2381], ["C", 0.3333, 0.0, 0.2381], ["C", 0.1667, 0.1667, 0.2381], ["C", 0.3333, 0.5, 0.2381], ["C", 0.5, 0.8333, 0.2381], ["C", 0.5, 0.3333, 0.2381], ["C", 0.6667, 0.6667, 0.2381], ["C", 0.8333, 0.0, 0.2381], ["C", 0.6667, 0.1667, 0.2381], ["C", 0.8333, 0.5, 0.2381], ["C", 0.0, 0.8333, 0.2381], ["C", 0.0, 0.3333, 0.2381], ["H", 0.1667, 0.6667, 0.2619], ["H", 0.3333, 0.0, 0.2619], ["H", 0.1667, 0.1667, 0.2619], ["H", 0.3333, 0.5, 0.2619], ["H", 0.5, 0.8333, 0.2619], ["H", 0.5, 0.3333, 0.2619], ["H", 0.6667, 0.6667, 0.2619], ["H", 0.8333, 0.0, 0.2619], ["H", 0.6667, 0.1667, 0.2619], ["H", 0.8333, 0.5, 0.2619], ["H", 0.0, 0.8333, 0.2619], ["H", 0.0, 0.3333, 0.2619], ["O", 0.0884, 0.9692, 0.741], ["O", 0.6687, 0.8254, 0.9637], ["B", 0.38, 0.4137, 0.7699], ["O", 0.2698, 0.3291, 0.7494], ["Ta", 0.4714, 0.6528, 0.6742], ["O", 0.5683, 0.8005, 0.7702], ["Ta", 0.5375, 0.075, 0.8191], ["O", 0.9821, 0.9842, 0.9642], ["O", 0.3931, 0.9357, 0.8473], ["B", 0.2744, 0.2163, 0.9371], ["B", 0.1279, 0.0928, 0.8925], ["Ta", 0.5169, 0.2467, 0.6794], ["O", 0.8213, 0.7582, 0.7838], ["O", 0.6542, 0.678, 0.6942], ["O", 0.5797, 0.6531, 0.8167], ["O", 0.9202, 0.5961, 0.7794], ["O", 0.6746, 0.1603, 0.7805], ["B", 0.2376, 0.6986, 0.7456], ["O", 0.1424, 0.1434, 0.6961], ["O", 0.2213, 0.6439, 0.9149], ["O", 0.7455, 0.5756, 0.8507], ["O", 0.355, 0.3517, 0.9252], ["O", 0.8342, 0.0248, 0.7772], ["O", 0.1979, 0.0208, 0.8347], ["Ta", 0.8259, 0.8489, 0.9406], ["O", 0.7045, 0.4438, 0.6932], ["O", 0.7595, 0.054, 0.7136], ["O", 0.5093, 0.8308, 0.6923], ["O", 0.018, 0.0111, 0.6441], ["O", 0.9874, 0.3684, 0.8003], ["O", 0.8327, 0.9969, 0.9158], ["O", 0.1687, 0.8619, 0.6453], ["O", 0.1335, 0.2648, 0.8154], ["O", 0.6321, 0.3193, 0.6441], ["B", 0.491, 0.4327, 0.9378], ["O", 0.1202, 0.5931, 0.7303], ["O", 0.3912, 0.3614, 0.7962], ["B", 0.3452, 0.9601, 0.7637], ["O", 0.321, 0.1784, 0.9626], ["O", 0.8046, 0.1394, 0.6468], ["O", 0.3331, 0.5203, 0.7006], ["O", 0.18, 0.1981, 0.8717], ["O", 0.832, 0.8645, 0.8398], ["O", 0.0147, 0.2614, 0.7417], ["Ta", 0.5807, 0.4853, 0.8253], ["O", 0.509, 0.0054, 0.6456], ["Ta", 0.3453, 0.8384, 0.936], ["Ta", 0.1578, 0.4361, 0.7248], ["O", 0.0087, 0.4763, 0.6456], ["O", 0.4258, 0.3957, 0.8526], ["O", 0.6503, 0.8414, 0.647], ["O", 0.496, 0.5207, 0.6462], ["O", 0.1612, 0.3563, 0.963], ["O", 0.7385, 0.258, 0.8313], ["O", 0.9731, 0.3273, 0.9132], ["O", 0.2647, 0.8356, 0.7467], ["O", 0.833, 0.6915, 0.9631], ["B", 0.0689, 0.403, 0.6592], ["O", 0.8001, 0.1494, 0.9611], ["O", 0.8913, 0.7133, 0.7361], ["Ta", 0.1084, 0.4649, 0.936], ["O", 0.0592, 0.9477, 0.8832], ["O", 0.0003, 0.5041, 0.9636], ["Ta", 0.7304, 0.1064, 0.918], ["O", 0.44, 0.3174, 0.7087], ["Ta", 0.1549, 0.0038, 0.6703], ["B", 0.8739, 0.6867, 0.7696], ["Ta", 0.8129, 0.1486, 0.7506], ["B", 0.0241, 0.2948, 0.8207], ["Ta", 0.8194, 0.3864, 0.7885], ["O", 0.8361, 0.348, 0.7485], ["O", 0.338, 0.1713, 0.6466], ["Ta", 0.2691, 0.161, 0.7283], ["O", 0.5079, 0.5066, 0.9635], ["O", 0.3596, 0.0888, 0.7544], ["B", 0.0021, 0.8499, 0.7264], ["O", 0.1909, 0.8325, 0.962], ["O", 0.8322, 0.6629, 0.6482], ["O", 0.0439, 0.7282, 0.8571], ["O", 0.4605, 0.2, 0.8256], ["O", 0.9487, 0.2459, 0.8465], ["O", 0.6381, 0.9577, 0.8223], ["O", 0.6054, 0.1496, 0.6941], ["Ta", 0.2733, 0.2252, 0.8339], ["O", 0.3187, 0.6345, 0.7552], ["O", 0.3366, 0.6812, 0.9637], ["Ta", 0.218, 0.9005, 0.8645], ["Ta", 0.7983, 0.638, 0.69], ["O", 0.5437, 0.9384, 0.917], ["B", 0.8107, 0.2167, 0.8519], ["Ta", 0.6506, 0.0127, 0.6754], ["O", 0.2835, 0.921, 0.9039], ["Ta", 0.7161, 0.8565, 0.8032], ["O", 0.4055, 0.9528, 0.7892], ["O", 0.0039, 0.8363, 0.695], ["O", 0.8016, 0.7374, 0.904], ["O", 0.6637, 0.4228, 0.7953], ["O", 0.6005, 0.4272, 0.9233], ["O", 0.4732, 0.9855, 0.9651], ["B", 0.6531, 0.3443, 0.9356], ["O", 0.3258, 0.0582, 0.6952], ["O", 0.1589, 0.113, 0.9218], ["O", 0.1442, 0.3479, 0.6447], ["O", 0.7383, 0.1348, 0.8755], ["B", 0.4628, 0.67, 0.763], ["O", 0.6771, 0.2552, 0.9188], ["O", 0.0548, 0.3863, 0.6893], ["Ta", 0.8801, 0.7621, 0.8661], ["O", 0.48, 0.5513, 0.7613], ["O", 0.672, 0.3472, 0.9655], ["O", 0.344, 0.663, 0.6453]]}, "structure_after_r2scan": {"lattice_angstrom": [[9.228, 5.328, 0.0], [-9.228, 5.328, 0.0], [0.0, 0.0, 44.952]], "sites_fractional": [["Si", 0.9993, 0.4952, 0.6087], ["Si", 0.1662, 0.8325, 0.609], ["Si", 0.0005, 0.999, 0.6085], ["Si", 0.1621, 0.3345, 0.6088], ["Si", 0.3343, 0.6659, 0.6098], ["Si", 0.334, 0.1668, 0.6088], ["Si", 0.4976, 0.5011, 0.6099], ["Si", 0.6654, 0.8329, 0.6103], ["Si", 0.501, 0.0012, 0.6104], ["Si", 0.6627, 0.3306, 0.6088], ["Si", 0.8322, 0.6648, 0.6107], ["Si", 0.8287, 0.1605, 0.6099], ["C", 0.1663, 0.665, 0.5963], ["C", 0.3342, 0.9998, 0.5956], ["C", 0.167, 0.1686, 0.596], ["C", 0.3311, 0.4989, 0.5954], ["C", 0.4996, 0.8339, 0.5961], ["C", 0.4982, 0.3348, 0.5956], ["C", 0.6665, 0.6665, 0.5966], ["C", 0.8326, 0.9972, 0.5959], ["C", 0.666, 0.1658, 0.5954], ["C", 0.8327, 0.4987, 0.5967], ["C", 0.998, 0.8306, 0.5955], ["C", 0.9944, 0.328, 0.5948], ["Si", 0.1669, 0.6665, 0.5539], ["Si", 0.334, 0.9999, 0.5536], ["Si", 0.167, 0.1674, 0.5536], ["Si", 0.333, 0.4997, 0.5536], ["Si", 0.4999, 0.8336, 0.5539], ["Si", 0.4993, 0.3337, 0.5536], ["Si", 0.6669, 0.667, 0.5541], ["Si", 0.8329, 0.9992, 0.5537], ["Si", 0.6667, 0.1663, 0.5536], ["Si", 0.8333, 0.4998, 0.554], ["Si", 0.999, 0.8323, 0.5537], ["Si", 0.9984, 0.3318, 0.5533], ["C", 0.1667, 0.5, 0.5397], ["C", 0.3333, 0.8333, 0.5397], ["C", 0.1667, 1.0, 0.5397], ["C", 0.3333, 0.3333, 0.5397], ["C", 0.5, 0.6667, 0.5397], ["C", 0.5, 0.1667, 0.5397], ["C", 0.6667, 0.5, 0.5397], ["C", 0.8333, 0.8333, 0.5397], ["C", 0.6667, 1.0, 0.5397], ["C", 0.8333, 0.3333, 0.5397], ["C", 0.0, 0.6667, 0.5397], ["C", 0.0, 0.1667, 0.5397], ["Si", 0.1667, 0.5, 0.4976], ["Si", 0.3333, 0.8333, 0.4976], ["Si", 0.1667, 1.0, 0.4976], ["Si", 0.3333, 0.3333, 0.4976], ["Si", 0.5, 0.6667, 0.4976], ["Si", 0.5, 0.1667, 0.4976], ["Si", 0.6667, 0.5, 0.4976], ["Si", 0.8333, 0.8333, 0.4976], ["Si", 0.6667, 1.0, 0.4976], ["Si", 0.8333, 0.3333, 0.4976], ["Si", 0.0, 0.6667, 0.4976], ["Si", 0.0, 0.1667, 0.4976], ["C", 0.1667, 0.6667, 0.4836], ["C", 0.3333, 0.0, 0.4836], ["C", 0.1667, 0.1667, 0.4836], ["C", 0.3333, 0.5, 0.4836], ["C", 0.5, 0.8333, 0.4836], ["C", 0.5, 0.3333, 0.4836], ["C", 0.6667, 0.6667, 0.4836], ["C", 0.8333, 0.0, 0.4836], ["C", 0.6667, 0.1667, 0.4836], ["C", 0.8333, 0.5, 0.4836], ["C", 0.0, 0.8333, 0.4836], ["C", 0.0, 0.3333, 0.4836], ["Si", 0.1667, 0.6667, 0.4416], ["Si", 0.3333, 0.0, 0.4416], ["Si", 0.1667, 0.1667, 0.4416], ["Si", 0.3333, 0.5, 0.4416], ["Si", 0.5, 0.8333, 0.4416], ["Si", 0.5, 0.3333, 0.4416], ["Si", 0.6667, 0.6667, 0.4416], ["Si", 0.8333, 0.0, 0.4416], ["Si", 0.6667, 0.1667, 0.4416], ["Si", 0.8333, 0.5, 0.4416], ["Si", 0.0, 0.8333, 0.4416], ["Si", 0.0, 0.3333, 0.4416], ["C", 1.0, 0.5, 0.4277], ["C", 0.1667, 0.8333, 0.4277], ["C", 0.0, 0.0, 0.4277], ["C", 0.1667, 0.3333, 0.4277], ["C", 0.3333, 0.6667, 0.4277], ["C", 0.3333, 0.1667, 0.4277], ["C", 0.5, 0.5, 0.4277], ["C", 0.6667, 0.8333, 0.4277], ["C", 0.5, 1.0, 0.4277], ["C", 0.6667, 0.3333, 0.4277], ["C", 0.8333, 0.6667, 0.4277], ["C", 0.8333, 0.1667, 0.4277], ["Si", 1.0, 0.5, 0.3856], ["Si", 0.1667, 0.8333, 0.3856], ["Si", 0.0, 0.0, 0.3856], ["Si", 0.1667, 0.3333, 0.3856], ["Si", 0.3333, 0.6667, 0.3856], ["Si", 0.3333, 0.1667, 0.3856], ["Si", 0.5, 0.5, 0.3856], ["Si", 0.6667, 0.8333, 0.3856], ["Si", 0.5, 1.0, 0.3856], ["Si", 0.6667, 0.3333, 0.3856], ["Si", 0.8333, 0.6667, 0.3856], ["Si", 0.8333, 0.1667, 0.3856], ["C", 0.1667, 0.6667, 0.3716], ["C", 0.3333, 0.0, 0.3716], ["C", 0.1667, 0.1667, 0.3716], ["C", 0.3333, 0.5, 0.3716], ["C", 0.5, 0.8333, 0.3716], ["C", 0.5, 0.3333, 0.3716], ["C", 0.6667, 0.6667, 0.3716], ["C", 0.8333, 0.0, 0.3716], ["C", 0.6667, 0.1667, 0.3716], ["C", 0.8333, 0.5, 0.3716], ["C", 0.0, 0.8333, 0.3716], ["C", 0.0, 0.3333, 0.3716], ["H", 0.1667, 0.6667, 0.3478], ["H", 0.3333, 0.0, 0.3478], ["H", 0.1667, 0.1667, 0.3478], ["H", 0.3333, 0.5, 0.3478], ["H", 0.5, 0.8333, 0.3478], ["H", 0.5, 0.3333, 0.3478], ["H", 0.6667, 0.6667, 0.3478], ["H", 0.8333, 0.0, 0.3478], ["H", 0.6667, 0.1667, 0.3478], ["H", 0.8333, 0.5, 0.3478], ["H", 0.0, 0.8333, 0.3478], ["H", 0.0, 0.3333, 0.3478], ["Si", 0.9996, 0.5012, 0.0004], ["Si", 0.1716, 0.834, 0.9989], ["Si", 0.9986, 0.9987, 0.0012], ["Si", 0.1654, 0.3376, 0.9998], ["Si", 0.3361, 0.6689, 0.0007], ["Si", 0.3312, 0.1675, 0.0001], ["Si", 0.5015, 0.5003, 0.0001], ["Si", 0.6663, 0.8319, 0.0007], ["Si", 0.4978, 0.0004, 0.0017], ["Si", 0.6664, 0.3335, 0.0008], ["Si", 0.8343, 0.6694, 0.9996], ["Si", 0.8263, 0.1626, 0.9975], ["C", 0.1674, 0.6667, 0.0141], ["C", 0.3317, 0.0021, 0.0143], ["C", 0.165, 0.169, 0.0132], ["C", 0.3347, 0.501, 0.0137], ["C", 0.5017, 0.8344, 0.0145], ["C", 0.4988, 0.333, 0.0139], ["C", 0.6664, 0.666, 0.0142], ["C", 0.832, 0.0004, 0.0137], ["C", 0.6657, 0.1668, 0.014], ["C", 0.8337, 0.5021, 0.0135], ["C", 0.0038, 0.8337, 0.0136], ["C", 0.9954, 0.3311, 0.0129], ["Si", 0.1667, 0.6668, 0.0559], ["Si", 0.3325, 0.0003, 0.056], ["Si", 0.1662, 0.1672, 0.0557], ["Si", 0.3336, 0.5002, 0.0558], ["Si", 0.5006, 0.8333, 0.0562], ["Si", 0.4996, 0.333, 0.0559], ["Si", 0.6665, 0.6664, 0.056], ["Si", 0.8328, 0.0004, 0.0558], ["Si", 0.6668, 0.1665, 0.0559], ["Si", 0.8336, 0.5007, 0.0558], ["Si", 0.0011, 0.833, 0.0557], ["Si", 0.9985, 0.3322, 0.0554], ["C", 0.1667, 0.5, 0.0699], ["C", 0.3333, 0.8333, 0.0699], ["C", 0.1667, 1.0, 0.0699], ["C", 0.3333, 0.3333, 0.0699], ["C", 0.5, 0.6667, 0.0699], ["C", 0.5, 0.1667, 0.0699], ["C", 0.6667, 0.5, 0.0699], ["C", 0.8333, 0.8333, 0.0699], ["C", 0.6667, 1.0, 0.0699], ["C", 0.8333, 0.3333, 0.0699], ["C", 0.0, 0.6667, 0.0699], ["C", 0.0, 0.1667, 0.0699], ["Si", 0.1667, 0.5, 0.112], ["Si", 0.3333, 0.8333, 0.112], ["Si", 0.1667, 1.0, 0.112], ["Si", 0.3333, 0.3333, 0.112], ["Si", 0.5, 0.6667, 0.112], ["Si", 0.5, 0.1667, 0.112], ["Si", 0.6667, 0.5, 0.112], ["Si", 0.8333, 0.8333, 0.112], ["Si", 0.6667, 1.0, 0.112], ["Si", 0.8333, 0.3333, 0.112], ["Si", 0.0, 0.6667, 0.112], ["Si", 0.0, 0.1667, 0.112], ["C", 0.1667, 0.6667, 0.1261], ["C", 0.3333, 0.0, 0.1261], ["C", 0.1667, 0.1667, 0.1261], ["C", 0.3333, 0.5, 0.1261], ["C", 0.5, 0.8333, 0.1261], ["C", 0.5, 0.3333, 0.1261], ["C", 0.6667, 0.6667, 0.1261], ["C", 0.8333, 0.0, 0.1261], ["C", 0.6667, 0.1667, 0.1261], ["C", 0.8333, 0.5, 0.1261], ["C", 0.0, 0.8333, 0.1261], ["C", 0.0, 0.3333, 0.1261], ["Si", 0.1667, 0.6667, 0.168], ["Si", 0.3333, 0.0, 0.168], ["Si", 0.1667, 0.1667, 0.168], ["Si", 0.3333, 0.5, 0.168], ["Si", 0.5, 0.8333, 0.168], ["Si", 0.5, 0.3333, 0.168], ["Si", 0.6667, 0.6667, 0.168], ["Si", 0.8333, 0.0, 0.168], ["Si", 0.6667, 0.1667, 0.168], ["Si", 0.8333, 0.5, 0.168], ["Si", 0.0, 0.8333, 0.168], ["Si", 0.0, 0.3333, 0.168], ["C", 1.0, 0.5, 0.1819], ["C", 0.1667, 0.8333, 0.1819], ["C", 0.0, 0.0, 0.1819], ["C", 0.1667, 0.3333, 0.1819], ["C", 0.3333, 0.6667, 0.1819], ["C", 0.3333, 0.1667, 0.1819], ["C", 0.5, 0.5, 0.1819], ["C", 0.6667, 0.8333, 0.1819], ["C", 0.5, 1.0, 0.1819], ["C", 0.6667, 0.3333, 0.1819], ["C", 0.8333, 0.6667, 0.1819], ["C", 0.8333, 0.1667, 0.1819], ["Si", 1.0, 0.5, 0.224], ["Si", 0.1667, 0.8333, 0.224], ["Si", 0.0, 0.0, 0.224], ["Si", 0.1667, 0.3333, 0.224], ["Si", 0.3333, 0.6667, 0.224], ["Si", 0.3333, 0.1667, 0.224], ["Si", 0.5, 0.5, 0.224], ["Si", 0.6667, 0.8333, 0.224], ["Si", 0.5, 1.0, 0.224], ["Si", 0.6667, 0.3333, 0.224], ["Si", 0.8333, 0.6667, 0.224], ["Si", 0.8333, 0.1667, 0.224], ["C", 0.1667, 0.6667, 0.2381], ["C", 0.3333, 0.0, 0.2381], ["C", 0.1667, 0.1667, 0.2381], ["C", 0.3333, 0.5, 0.2381], ["C", 0.5, 0.8333, 0.2381], ["C", 0.5, 0.3333, 0.2381], ["C", 0.6667, 0.6667, 0.2381], ["C", 0.8333, 0.0, 0.2381], ["C", 0.6667, 0.1667, 0.2381], ["C", 0.8333, 0.5, 0.2381], ["C", 0.0, 0.8333, 0.2381], ["C", 0.0, 0.3333, 0.2381], ["H", 0.1667, 0.6667, 0.2619], ["H", 0.3333, 0.0, 0.2619], ["H", 0.1667, 0.1667, 0.2619], ["H", 0.3333, 0.5, 0.2619], ["H", 0.5, 0.8333, 0.2619], ["H", 0.5, 0.3333, 0.2619], ["H", 0.6667, 0.6667, 0.2619], ["H", 0.8333, 0.0, 0.2619], ["H", 0.6667, 0.1667, 0.2619], ["H", 0.8333, 0.5, 0.2619], ["H", 0.0, 0.8333, 0.2619], ["H", 0.0, 0.3333, 0.2619], ["O", 0.1344, 0.9333, 0.7411], ["O", 0.6758, 0.8254, 0.9636], ["B", 0.4113, 0.3749, 0.7734], ["O", 0.3087, 0.2736, 0.7554], ["Ta", 0.4693, 0.6396, 0.6751], ["O", 0.585, 0.7634, 0.7731], ["Ta", 0.5828, 0.0661, 0.8271], ["O", 0.984, 0.9835, 0.9648], ["O", 0.4356, 0.9266, 0.8526], ["B", 0.2794, 0.2051, 0.938], ["B", 0.1467, 0.0833, 0.8932], ["Ta", 0.5176, 0.2012, 0.6761], ["O", 0.862, 0.7477, 0.7839], ["O", 0.6461, 0.6536, 0.695], ["O", 0.6278, 0.6258, 0.8176], ["O", 0.965, 0.5909, 0.7784], ["O", 0.7463, 0.1718, 0.7741], ["B", 0.2872, 0.6996, 0.7479], ["O", 0.1575, 0.1166, 0.6996], ["O", 0.2306, 0.6503, 0.9152], ["O", 0.7909, 0.5569, 0.8538], ["O", 0.358, 0.3403, 0.9261], ["O", 0.8635, 0.9962, 0.7739], ["O", 0.2606, 0.0361, 0.8369], ["Ta", 0.8338, 0.8473, 0.9408], ["O", 0.742, 0.4468, 0.6941], ["O", 0.7949, 0.0404, 0.7105], ["O", 0.5202, 0.8229, 0.6928], ["O", 0.0211, 0.0045, 0.6448], ["O", 0.0435, 0.3896, 0.8038], ["O", 0.8434, 0.9965, 0.9155], ["O", 0.1672, 0.8451, 0.6449], ["O", 0.1882, 0.2911, 0.8194], ["O", 0.638, 0.318, 0.6446], ["B", 0.4943, 0.4259, 0.9384], ["O", 0.1644, 0.6246, 0.7311], ["O", 0.4357, 0.3352, 0.8005], ["B", 0.414, 0.9713, 0.7658], ["O", 0.3246, 0.1703, 0.9636], ["O", 0.812, 0.1364, 0.6464], ["O", 0.3213, 0.5083, 0.7014], ["O", 0.2052, 0.1953, 0.8739], ["O", 0.8609, 0.8464, 0.8397], ["O", 0.0716, 0.2458, 0.7409], ["Ta", 0.6295, 0.4562, 0.8282], ["O", 0.516, 0.0167, 0.6473], ["Ta", 0.353, 0.8396, 0.9378], ["Ta", 0.1394, 0.4338, 0.7237], ["O", 0.0072, 0.4764, 0.6451], ["O", 0.4716, 0.3951, 0.8566], ["O", 0.6556, 0.8372, 0.6471], ["O", 0.4936, 0.5149, 0.6462], ["O", 0.1666, 0.3577, 0.9633], ["O", 0.7922, 0.2498, 0.8273], ["O", 0.9831, 0.3286, 0.914], ["O", 0.3494, 0.842, 0.7512], ["O", 0.8368, 0.6902, 0.9636], ["B", 0.0626, 0.3996, 0.6584], ["O", 0.8029, 0.1464, 0.9612], ["O", 0.9139, 0.6957, 0.7359], ["Ta", 0.1187, 0.4688, 0.9364], ["O", 0.0862, 0.9432, 0.8817], ["O", 0.0065, 0.5045, 0.9635], ["Ta", 0.7456, 0.1091, 0.9183], ["O", 0.4597, 0.2871, 0.7052], ["Ta", 0.16, 0.9921, 0.6695], ["B", 0.9115, 0.6754, 0.7686], ["Ta", 0.8665, 0.1329, 0.748], ["B", 0.0769, 0.3166, 0.8248], ["Ta", 0.8735, 0.3807, 0.7864], ["O", 0.9356, 0.3629, 0.7457], ["O", 0.3347, 0.1573, 0.646], ["Ta", 0.3007, 0.1331, 0.7287], ["O", 0.51, 0.502, 0.9636], ["O", 0.4236, 0.0885, 0.7522], ["B", 0.0311, 0.8256, 0.7256], ["O", 0.1975, 0.8323, 0.9625], ["O", 0.8308, 0.6606, 0.6475], ["O", 0.0839, 0.7289, 0.8583], ["O", 0.5386, 0.218, 0.8344], ["O", 0.998, 0.2638, 0.8505], ["O", 0.6812, 0.9483, 0.8208], ["O", 0.6302, 0.1388, 0.6959], ["Ta", 0.3159, 0.2364, 0.8382], ["O", 0.3353, 0.6065, 0.7584], ["O", 0.3404, 0.6784, 0.9642], ["Ta", 0.2543, 0.902, 0.8659], ["Ta", 0.805, 0.6313, 0.6895], ["O", 0.5609, 0.9467, 0.9182], ["B", 0.8547, 0.2218, 0.8519], ["Ta", 0.6696, 0.0029, 0.6757], ["O", 0.3086, 0.9365, 0.9056], ["Ta", 0.744, 0.8284, 0.8023], ["O", 0.4624, 0.9804, 0.7942], ["O", 0.0148, 0.8219, 0.6945], ["O", 0.8291, 0.7402, 0.9041], ["O", 0.7146, 0.4096, 0.7954], ["O", 0.6052, 0.4232, 0.9237], ["O", 0.4796, 0.9835, 0.966], ["B", 0.66, 0.3409, 0.9353], ["O", 0.3349, 0.0232, 0.6922], ["O", 0.1647, 0.0978, 0.9229], ["O", 0.1415, 0.3458, 0.6452], ["O", 0.7575, 0.1363, 0.8727], ["B", 0.4759, 0.6323, 0.7655], ["O", 0.6946, 0.2607, 0.9178], ["O", 0.0392, 0.3796, 0.6887], ["Ta", 0.9121, 0.7525, 0.8672], ["O", 0.4931, 0.5148, 0.7641], ["O", 0.6694, 0.3347, 0.9653], ["O", 0.3472, 0.6611, 0.6462]]}, "definitions": "The barrier for holes is the channel's valence edge less the insulator's, and that for electrons is the insulator's conduction edge less the channel's. By our own rule, the glass's valence edge passes over one filled level for every 20 anions, which in oxides usually puts it 0.2 to 0.7 eV under the highest, and with nitrogen can put it further. Its conduction edge passes over up to as many empty levels that are spread over fewer than ten atoms.", "run_times": ["r²SCAN and HSE06 on the channel's crystal (8 atoms): 8 s on 16 vCPUs (Intel Xeon).", "melt, quench and vibrations of the glass with PET-MAD, 6 runs (105 atoms): 1,685 to 2,879 s each on 4 vCPUs (AMD EPYC).", "r²SCAN relaxation of the glass in the DFT code, 6 runs (105 atoms): 260 to 585 s each on 16 vCPUs (AMD EPYC, Intel Xeon).", "levels of the glass in the DFT code, once with HSE06 and twice with dielectric-dependent PBE0, 6 runs (105 atoms): 234 to 442 s each on 16 vCPUs (AMD EPYC).", "melt and quench of the insulator on the channel with PET-MAD, 10 runs (279 atoms): 723 to 2,339 s each on 16 vCPUs (AMD EPYC, Intel Xeon).", "r²SCAN relaxation of the stack in the DFT code, 10 runs (375 atoms): 193 to 416 s each on 16 vCPUs (AMD EPYC, Intel Xeon)."]}